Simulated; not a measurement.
{"title": "CH₃Cl breaking its C–Cl bond, on bare rutile SnO₂(110)", "sort": "an etchant's dissociation", "process": "chemical etching, by neutral molecules or atoms in a vacuum, with no ions, light or solvent", "equation": "the surface + CH₃Cl(g) → CH₃ (on 1 O) + Cl (on 1 Sn)", "notation": "A star marks an atom that is bound to the rest of the solid, a dot a dangling bond, and (g) one molecule or atom in the gas.", "surface": "bare rutile SnO₂(110).", "molecules": ["CH₃Cl, chloromethane"], "series": [{"series": "A molecule breaks one of its bonds on a bare surface (the surface: bare rutile SnO₂(110))", "what_changes": "the etchant", "here": "CH₃Cl"}, {"series": "A molecule breaks one of its bonds on a bare surface (the etchant: CH₃Cl)", "what_changes": "the surface and its site", "here": "bare rutile SnO₂(110)"}], "method": {"slab": "The slab was cut from the bulk crystal, with 4 trilayers, of which the lowest 2 are held. Its back is bare and relaxed. For this record DFT relaxed all but the 72 held atoms of the slab's 144 (Sn₄₈O₉₆), in a periodic cell of 11.71 by 11.71 Å at 70° (1.29 nm²) that is 27.5 Å high. The cell's sides and the held atoms' places were set beforehand, with our DFT code, another plane-wave PAW code.", "dft": "Plane-wave PAW DFT in VASP 6.6.1, with a cutoff of 500 eV, the Γ point alone, Gaussian smearing of 0.01 eV and a dipole correction. Each gas is one molecule in a box, at the same cutoff. The PAW datasets are VASP's C_GW_new, Cl_h, H_GW, O_GW_new and Sn_d, whose projectors are applied in real space on slabs. Structures were converged on r²SCAN+rVV10's own forces, to 0.03 eV/Å unless a doubt says otherwise, by our optimiser, in which a learned potential only chooses the next point. Each energy is then a single point from a fresh start, with its total moment held at a whole number. Where a closed shell on a slab had orbitals that polarise easily, or a narrow gap, a start with opposed moments was tried too, and a triplet if that won, if the gap was narrow or, in r²SCAN+rVV10, if one atom had filled and empty levels close together. A molecule with a small gap was tried at other total moments. Other methods began from r²SCAN+rVV10's moments, and on a slab kept an open shell's total. The lowest state is given, and that search can miss a lower one. The values in HSE06-D3(BJ), rev-vdW-DF2 and RPBE are such single points on r²SCAN+rVV10's structures, and not those methods' own minima or saddles. RPBE has no dispersion term, so can put a state that dispersion binds, as it does a large adsorbed molecule, far too high. Short launches in RPBE start each run, seed its spins, and print the charges of r²SCAN+rVV10's orbitals, which they then hold still. Their energies and forces, of which VASP can warn, aren't used. HSE06's exact exchange is on VASP's coarser grid (PRECFOCK = Fast), which by an estimate puts about 1% of such cases off by 0.02 to 0.05 eV, or over 10% of a small value.", "search": "Paths were searched with the potential PET-MAD (PET-MAD-S 1.6, learned from r²SCAN without spin), with D3(BJ) added. From 1 choice of reacting atoms it relaxed 98 poses with the bonds half made, tried to climb from 4 of them to saddles, and drove the bonds from 10 other starts, and found 10 paths, repeats included. 3 of the lowest paths were then tried in DFT. The record gives one that runs downhill from the gas if there is one, and otherwise the lowest, preferring those without side reactions. Each saddle has a negative curvature in DFT, and was followed down on both sides. A lower path, or another reaction altogether, may exist. Any barrier between the gas and the path's start wasn't searched for in DFT. Beside those counts, a second search from 24 new starts, with another learned potential, offered DFT one further path. The path that is given came from it. The lowest product was sought from poses of the whole gas, and then by 207 relaxations in another learned potential, with the fragments set down at random sites or as in like cases' products. DFT relaxed 3 of the forms that those searches gave. The times that are listed leave out those searches' runs on the potentials.", "zero_point_terms": "They are harmonic, from the vibrations of 14 atoms at and around the reacting bonds, with all the others held. DFT's are from central differences of 0.03 Å, which soften the turning of an X–H, so that a free H₂'s or HF's reads up to about 200i cm⁻¹. "}, "known_errors": ["This sort of step hasn't been checked against measurements. Where 17 saddles from the same search were set against experiments, mostly for small molecules on silicon and metals, r²SCAN+rVV10's energy from the gas was off by 0.38 eV on average (70% of their mean size), and too low in 16. These checks, and any counts of repeated searches, are from calculations in our DFT code, another code. The quickest 26 of 28 steps that were searched afresh in both codes had the same sort of outcome, though in one a search found only a part of the path. Their r²SCAN+rVV10 barriers and other energies differed by a mean 0.018 eV (under 2%), and by at most 0.05 eV but for two reaction energies (0.13 and 0.28 eV), whose searches probably found different products. The other 2 weren't compared.", "In a random 44 steps with a whole barrier, a harder search from another seed moved that by a mean 0.04 eV (3%), and lowered no highest saddle by over 0.05 eV, but in two it found only a barrier 0.3 or 0.5 eV (5 or 48%) higher. Of eight with a partial or stray path, it lowered one by 1.05 eV (75% of those barriers' mean). Of 11 with no barrier, it gave a saddle in one. ", "Energies are electronic ones, extrapolated to no smearing, with no zero-point, thermal or entropy terms and no spin–orbit coupling. They hold for this slab and coverage, and the slab's size wasn't varied for this case.", "The usual search tries only some starts, at nearby pairs of sites, so for a dissociation it can miss a much easier route, such as an attack from another side or by a farther atom."], "doubts": ["Binding on this face changes with the number of layers. On the bare slab, split water is bound about 0.1 eV (6%) more weakly than with five or six."], "reacting_bonds": {"mechanism_searched": "One C–Cl bond parts. The halves were drawn towards open atoms of the surface, but are free to end anywhere, or to part further.", "site_and_mechanism": "with Cl drawn to Sn and C to O", "bonds_to_break": ["Cl149–C145"], "pairs_that_the_search_drew_together": ["Sn115–Cl149", "O139–C145"]}, "outcome": "One saddle was found on the path.", "values": [{"quantity": "barrier", "definition": "The energy of the saddle less that of the path's start.", "eV": {"r²SCAN+rVV10": 1.11, "HSE06-D3(BJ)": 1.31, "rev-vdW-DF2": 1.07, "RPBE": 1.35}, "agreement": "The slab's 3 methods with dispersion span 0.24 eV, or 22% of r²SCAN+rVV10's value.", "zero_point_term_to_add_eV": {"r²SCAN+rVV10": -0.01}}, {"quantity": "saddle's energy from the gas", "definition": "The energy of the saddle less that of the reactants apart. It's negative where the saddle lies below the gas's level.", "eV": {"r²SCAN+rVV10": 0.09, "HSE06-D3(BJ)": 0.33, "rev-vdW-DF2": 0.23, "RPBE": 1.2}, "agreement": "The slab's 3 methods with dispersion agree on the sign, and span 0.24 eV. RPBE, without dispersion, has the same sign as r²SCAN+rVV10.", "zero_point_term_to_add_eV": {"r²SCAN+rVV10": 0.03}}, {"quantity": "reverse barrier", "definition": "The energy of the saddle less that of the path's end.", "eV": {"r²SCAN+rVV10": 2.29, "HSE06-D3(BJ)": 2.56, "rev-vdW-DF2": 2.1, "RPBE": 2.22}, "agreement": "The slab's 3 methods with dispersion span 0.46 eV, or 20% of r²SCAN+rVV10's value.", "zero_point_term_to_add_eV": {"r²SCAN+rVV10": -0.03}}, {"quantity": "adsorption energy", "definition": "The energy of the path's start less that of the reactants apart. It's negative where the gas binds, before it reacts. Only places near the reacting sites were searched.", "eV": {"r²SCAN+rVV10": -1.01, "HSE06-D3(BJ)": -0.98, "rev-vdW-DF2": -0.85, "RPBE": -0.14}, "agreement": "The slab's 3 methods with dispersion agree on the sign, and span 0.16 eV, or 16% of r²SCAN+rVV10's value. RPBE, without dispersion, has the same sign as r²SCAN+rVV10.", "zero_point_term_to_add_eV": {"r²SCAN+rVV10": 0.04}}, {"quantity": "reaction energy", "definition": "The energy of the path's end less that of the reactants apart. It's negative where the step releases energy. The product is the minimum in which this path ends, and may not be the lowest.", "eV": {"r²SCAN+rVV10": -2.2, "HSE06-D3(BJ)": -2.23, "rev-vdW-DF2": -1.87, "RPBE": -1.02}, "agreement": "The slab's 3 methods with dispersion agree on the sign, and span 0.36 eV, or 16% of r²SCAN+rVV10's value. RPBE, without dispersion, has the same sign as r²SCAN+rVV10.", "zero_point_term_to_add_eV": {"r²SCAN+rVV10": 0.07}}], "rate_constants": {"about": "log₁₀ of rates in s⁻¹ over one saddle at one site, by harmonic transition-state theory. Each takes its method's energies, and r²SCAN+rVV10's quantum vibrations of the atoms that the zero-point terms cover, with those under 50 cm⁻¹ raised to that. The spread is that of the methods with dispersion. It isn't the whole error, since tunnelling, other paths, anharmonic motion and the other atoms' entropy are left out. None is given where a barrier is too low for the theory, or from a molecule that the method binds by under 3kT. They haven't been checked against measurements, and aren't rates of growth or etching.", "tables": [{"of": "From the gas over the saddle. It's for a free site and an ideal gas at 1 Torr, and holds while adsorbed molecules mostly desorb again. None is given where they would mostly fill the site.", "rates": [{"celsius": 250, "log10_per_second": {"r²SCAN+rVV10": -0.2, "HSE06-D3(BJ)": -2.5, "rev-vdW-DF2": -1.5, "RPBE": -10.9}, "spread_in_decades": 2.3}, {"celsius": 600, "log10_per_second": {"r²SCAN+rVV10": 0.6, "HSE06-D3(BJ)": -0.7, "rev-vdW-DF2": -0.2, "RPBE": -5.8}, "spread_in_decades": 1.3}]}, {"of": "From the path's start over the saddle. The molecule can desorb instead, so this doesn't rank gases by how readily they react.", "rates": [{"celsius": 25, "log10_per_second": {"r²SCAN+rVV10": -6.8, "HSE06-D3(BJ)": -10.2, "rev-vdW-DF2": -6.3, "RPBE": -10.9}, "spread_in_decades": 3.9}, {"celsius": 250, "log10_per_second": {"r²SCAN+rVV10": 1.2, "HSE06-D3(BJ)": -0.8, "rev-vdW-DF2": 1.5, "RPBE": null}, "spread_in_decades": 2.3}, {"celsius": 600, "log10_per_second": {"r²SCAN+rVV10": 5.4, "HSE06-D3(BJ)": 4.3, "rev-vdW-DF2": 5.6, "RPBE": null}, "spread_in_decades": 1.3}]}, {"of": "Backwards from the path's end over the saddle.", "rates": [{"celsius": 25, "log10_per_second": {"r²SCAN+rVV10": -26.5, "HSE06-D3(BJ)": -31.0, "rev-vdW-DF2": -23.3, "RPBE": -25.3}, "spread_in_decades": 7.7}, {"celsius": 250, "log10_per_second": {"r²SCAN+rVV10": -10.0, "HSE06-D3(BJ)": -12.6, "rev-vdW-DF2": -8.2, "RPBE": -9.3}, "spread_in_decades": 4.4}, {"celsius": 600, "log10_per_second": {"r²SCAN+rVV10": -1.2, "HSE06-D3(BJ)": -2.8, "rev-vdW-DF2": -0.1, "RPBE": -0.8}, "spread_in_decades": 2.7}]}]}, "notes": ["A separate search over sites and conformers found no product of this equation alone that lies more than 0.05 eV below this path's."], "states": {"about": "All of these are r²SCAN+rVV10's, unless a key names another method. An atom's number is its place in the cell, and a bonded neighbour is any atom within about 1.3 times the sum of the covalent radii, which at a saddle can be a mere contact. Energies count from the surface before the step, with any arriving gas far away. An imaginary wavenumber is from DFT's curvature along a direction that the optimiser's model gave, so its size is roughly a lower limit. Stiff vibrations are the harmonic ones above 1300 cm⁻¹, of the atoms around the reacting bonds alone. A slab's gap and edges are those of the whole thin slab at its k-points, surface states and underside included, so they aren't the material's own. Where a molecule has no bound empty level, its LUMO is a state of its box. The dipole is the whole cell's, and is positive where its positive end is on top. Bader's charges are from VASP's smooth valence density, in basins that critic2 found, and in tests lay up to 0.23 e from those of our DFT code (about 6% of Si's, and 10% of H's). ", "in_order": [{"state": "the surface before the step", "is": "a minimum", "bonded_neighbours_Å": {"Sn115": "O103 1.99, O133 2.05, O138 2.05, O127 2.05, O132 2.05", "O139": "Sn126 1.98, Sn121 1.98"}, "bader_charges_e": {"Sn115": 2.49, "O139": -1.19}, "gap_eV": {"r²SCAN+rVV10": 1.41, "HSE06-D3(BJ)": 2.39}, "band_edges_from_the_vacuum_eV": {"r²SCAN+rVV10": {"highest_filled": -7.83, "lowest_empty": -6.43}, "HSE06-D3(BJ)": {"highest_filled": -8.66, "lowest_empty": -6.28}}, "dipole_e_Å": -0.03}, {"state": "the arriving gas", "is": "a molecule of CH₃Cl", "lengths_Å": {"Cl149–C145": 1.78}, "stiff_vibrations_per_cm": [1367, 1470, 1471, 3061, 3165, 3166], "bonded_neighbours_Å": {"C145": "H146 1.09, H147 1.09, H148 1.09, Cl149 1.78", "Cl149": "C145 1.78"}, "bader_charges_e": {"C145": 0.17, "Cl149": -0.28}, "homo_lumo_gap_eV": {"r²SCAN+rVV10": 7.01, "HSE06-D3(BJ)": 7.53}}, {"state": "the path's start", "is": "a minimum", "energy_eV": -1.01, "lengths_Å": {"Cl149–C145": 1.81, "Sn115–Cl149": 2.7, "O139–C145": 3.0}, "stiff_vibrations_per_cm": [1366, 1437, 1450, 3075, 3195, 3203], "bonded_neighbours_Å": {"Sn115": "O103 2.03, O127 2.06, O132 2.06, O133 2.06, O138 2.06, Cl149 2.70", "O139": "Sn126 1.99, Sn121 1.99", "C145": "H147 1.09, H146 1.09, H148 1.09, Cl149 1.81", "Cl149": "C145 1.81, Sn115 2.70"}, "bader_charges_e": {"Sn115": 2.5, "O139": -1.22, "C145": 0.0, "Cl149": -0.27, "sum over the atoms from the gas": 0.11}, "gap_eV": {"r²SCAN+rVV10": 1.46, "HSE06-D3(BJ)": 2.44}, "dipole_e_Å": 0.49}, {"state": "the saddle", "is": "a saddle", "energy_eV": 0.09, "lengths_Å": {"Cl149–C145": 2.28, "Sn115–Cl149": 2.57, "O139–C145": 2.11}, "imaginary_wavenumber_per_cm": 524, "stiff_vibrations_per_cm": [1364, 1431, 3131, 3307, 3421], "bonded_neighbours_Å": {"Sn115": "O127 2.05, O132 2.05, O103 2.08, O133 2.09, O138 2.09, Cl149 2.57", "O139": "Sn126 2.04, Sn121 2.04", "C145": "H147 1.07, H146 1.07, H148 1.09", "Cl149": "Sn115 2.57"}, "bader_charges_e": {"Sn115": 2.48, "O139": -1.14, "C145": -0.01, "Cl149": -0.44, "sum over the atoms from the gas": 0.01}, "gap_eV": {"r²SCAN+rVV10": 1.4, "HSE06-D3(BJ)": 2.24}, "dipole_e_Å": 0.29}, {"state": "the path's end", "is": "a minimum", "energy_eV": -2.2, "lengths_Å": {"Cl149–C145": 3.44, "Sn115–Cl149": 2.37, "O139–C145": 1.44}, "stiff_vibrations_per_cm": [1462, 1472, 1477, 3018, 3108, 3139], "bonded_neighbours_Å": {"Sn115": "O132 2.08, O127 2.08, O133 2.10, O138 2.10, O103 2.11, Cl149 2.37", "O139": "C145 1.44, Sn126 2.09, Sn121 2.09", "C145": "H147 1.09, H146 1.09, H148 1.09, O139 1.44", "Cl149": "Sn115 2.37"}, "bader_charges_e": {"Sn115": 2.48, "O139": -1.23, "C145": 0.43, "Cl149": -0.59, "sum over the atoms from the gas": 0.02}, "gap_eV": {"r²SCAN+rVV10": 1.38, "HSE06-D3(BJ)": 2.32}, "dipole_e_Å": 0.16}]}, "structures": {"about": "Positions in Å of the reacting groups and the atoms that hold them, with the vacuum along +z. The minima and saddles are r²SCAN+rVV10's. The slab is periodic in its plane, so two bonded atoms may be printed a cell apart.", "the path's start": "O103 9.79 2.74 15.39; Sn115 9.77 2.78 17.42; Sn121 13.01 0.93 17.71; Sn126 10.38 -0.90 17.71; O127 10.39 4.74 17.49; O132 7.71 2.87 17.49; O133 11.81 2.67 17.64; O138 9.17 0.82 17.64; O139 11.71 0.00 18.89; C145 10.46 1.80 20.93; H146 10.04 0.85 20.63; H147 11.50 1.87 20.63; H148 10.32 2.00 21.99; Cl149 9.55 3.12 20.09", "the saddle": "O103 9.79 2.75 15.43; Sn115 9.73 2.83 17.51; Sn121 13.04 0.92 17.67; Sn126 10.39 -0.93 17.67; O127 10.41 4.76 17.46; O132 7.68 2.86 17.46; O133 11.81 2.65 17.63; O138 9.18 0.81 17.63; O139 11.80 -0.13 18.91; C145 10.83 1.26 20.16; H146 9.98 0.81 19.69; H147 11.54 1.90 19.69; H148 11.00 1.01 21.21; Cl149 9.52 3.12 20.05", "the path's end": "O103 9.78 2.75 15.44; Sn115 9.78 2.76 17.55; Sn121 13.07 0.97 17.60; Sn126 10.33 -0.95 17.60; O127 10.41 4.74 17.50; O132 7.70 2.84 17.49; O133 11.87 2.64 17.47; O138 9.17 0.75 17.47; O139 11.68 0.03 18.86; C145 11.77 -0.10 20.29; H146 10.77 -0.22 20.70; H147 12.23 0.80 20.70; H148 12.38 -0.98 20.54; Cl149 9.81 2.70 19.91"}, "run_times": ["search for the step's paths with the learned potential PET-MAD and D3(BJ) (149 atoms): 1,095 s on 16 vCPUs (AMD EPYC).", "starts for a second search with the learned potential PET-MAD and D3(BJ) (149 atoms): 363 s on 8 vCPUs (AMD EPYC).", "searches for saddles and their ends with a learned potential, and not DFT (149 atoms): 38 s on one shared H100.", "single points on a second search's paths with the learned potential PET-MAD and D3(BJ) (149 atoms): 52 s on 4 vCPUs (Intel Xeon).", "r²SCAN+rVV10 relaxation in VASP, with the learned potential PET-MAD choosing the steps (144 atoms): 1,544 s on 16 vCPUs (AMD EPYC).", "r²SCAN+rVV10 single point in VASP, after a rough start in RPBE, 10 runs (144 to 149 atoms): 352 to 748 s each on 32 vCPUs (AMD EPYC, Intel Xeon).", "r²SCAN+rVV10 relaxation of a molecule in VASP, with the learned potential PET-MAD choosing the steps (5 atoms): 103 s on 8 vCPUs (AMD EPYC).", "r²SCAN+rVV10 single point of a molecule in VASP, after a rough start in RPBE (5 atoms): 135 s on 8 vCPUs (AMD EPYC).", "r²SCAN+rVV10 search for saddles and their ends in VASP, with the learned potential PET-MAD choosing the steps (149 atoms): 9,248 s on 32 vCPUs (AMD EPYC).", "r²SCAN+rVV10 relaxation in VASP, with the learned potential PET-MAD choosing the steps, 6 runs (149 atoms): 540 to 1,550 s each on 32 vCPUs (AMD EPYC, Intel Xeon).", "rev-vdW-DF2 single point of a molecule in VASP, after a rough start in RPBE (5 atoms): 41 s on 8 vCPUs (AMD EPYC).", "RPBE single point of a molecule in VASP, after a rough start in RPBE (5 atoms): 19 s on 8 vCPUs (AMD EPYC).", "HSE06-D3(BJ) single point of a molecule in VASP, after a rough start in RPBE (5 atoms): 31 s on 8 vCPUs (AMD EPYC).", "rev-vdW-DF2 single point in VASP, after a rough start in RPBE, 4 runs (144 to 149 atoms): 901 to 1,332 s each on 16 vCPUs (AMD EPYC, Intel Xeon).", "RPBE single point in VASP, after a rough start in RPBE, 4 runs (144 to 149 atoms): 971 to 1,099 s each on 16 vCPUs (AMD EPYC).", "HSE06-D3(BJ) single point in VASP, after a rough start in RPBE, 4 runs (144 to 149 atoms): 1,370 to 2,464 s each on 32 vCPUs (AMD EPYC).", "r²SCAN+rVV10 force constants by finite differences in VASP, 4 runs (144 to 149 atoms): 12,147 to 14,859 s each on 32 vCPUs (AMD EPYC, Intel Xeon).", "r²SCAN+rVV10 force constants by finite differences in VASP (5 atoms): 600 s on 8 vCPUs (AMD EPYC)."]}